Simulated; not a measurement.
{"material": "amorphous Nb₆₀Hf₃₃Te₇ oxide", "family": "optical oxide films and glasses", "design": {"base": "Nb", "second": "Hf", "second_percent": 33, "third": "Te", "third_percent": 7, "fourth": null, "fourth_percent": 0}, "nominal_atomic_percent": {"Hf": 10.0, "Nb": 18.18, "O": 69.7, "Te": 2.12}, "method": "One cell of this glass, which learned potentials quenched from the melt and DFT then relaxed. One cell's values scatter about the glass's. Springs kept the hot anions from pairing. So fast a quench leaves more disorder than a real glass has, and the composition may really crystallise or unmix. VASP then calculated the cells in r²SCAN+rVV10 at one k-point, without spin. A cell counts as relaxed if no force is over 0.15 eV/Å. A learned potential proposes how the ions follow a strain or a field, and directions in which it slides are pinned. That can leave one cell's modulus a fifth too high. The moduli are Voigt's averages, an upper bound. Neighbours are counted within 1.32 times the cation's usual distance to its three nearest anions, and their means are over the cations. The mean bond length averages each kind of bond's median. The formation energy is from the elements' crystals and molecules, whose runs had their own cutoff and k-meshes, with no correction. The electrons' responses are plain r²SCAN's. The spectrum is of independent electrons on a finer mesh, with the empty bands raised by HSE06's shift. Tauc's line is fitted where α is 30,000 to 200,000 per cm, and no gap is given where it ends well below the cells' lowest transitions. The index is at 633 nm, from ε∞ in a finite field, with that spectrum's dispersion.", "check_against_measurements": {"summary": "Against measurements on dense films and bulk glasses of oxides and oxynitrides, this method's mean error, and its root-mean-square error in a change, were: density 1% low and 5% (45 cases); Young's modulus 18% low and 21% (29 cases); index 1% high and 3% (34 cases); dielectric constant κ 3% low and 37% (76 cases); Tauc gap 13% low and 23% (31 cases, and 1 with no value). Over amorphous materials of all sorts, they were 1% high and 2% for 50 bond lengths, and 1% high and 13% for 53 coordination numbers. No formation energy or thermal conductivity was compared.", "properties": {"density": {"bar": "met", "least_change_taken_as_resolved": "12%"}, "Young's modulus": {"bar": "missed, with an error in a change of 21% (23% among films), against a bar of 11% and 64% for predicting no change", "least_change_taken_as_resolved": "26%"}, "refractive index": {"bar": "missed, with an error in a change of 4.1% among films, against a bar of 3.5% and 19% for predicting no change", "least_change_taken_as_resolved": "7%"}, "dielectric constant κ": {"bar": "missed, with an error in a change of 37% (45% among films), against a bar of 15% and 90% for predicting no change", "least_change_taken_as_resolved": "57%"}, "Tauc gap": {"bar": "missed, with an error in a change of 23%, against a bar of 9% and 39% for predicting no change", "least_change_taken_as_resolved": "26%"}, "mean bond length": {"bar": "missed, with an error in a change of 2.7% among films, against a bar of 2% and 22% for predicting no change", "least_change_taken_as_resolved": "4%"}, "mean coordination number": {"bar": "missed, with an error in a change of 13% (15% among films), against a bar of 10% and 69% for predicting no change", "least_change_taken_as_resolved": "17%"}}}, "atoms_in_the_cell": {"Hf": 10, "Nb": 18, "O": 69, "Te": 2}, "density_g_per_cm3": 5.924, "youngs_modulus_gpa": 90.966, "mean_coordination": 5.8, "mean_bond_length_angstrom": 2.027, "formation_energy_ev_per_atom": -3.008, "bulk_modulus_gpa": 74.583, "shear_modulus_gpa": 35.075, "failures": [], "structure_from_the_learned_potential": {"cubic_cell_side_angstrom": 11.08, "positions_angstrom": {"Hf": [[1.58, 10.447, 8.427], [4.147, 1.282, 2.028], [10.973, 2.187, 8.758], [10.441, 0.099, 0.583], [8.437, 1.02, 6.123], [9.082, 10.465, 8.88], [2.461, 4.244, 0.372], [3.806, 9.064, 5.834], [9.502, 9.798, 3.967], [1.377, 6.328, 5.115]], "Nb": [[7.58, 1.057, 2.763], [6.888, 0.858, 10.737], [2.433, 3.132, 6.907], [2.273, 9.807, 2.373], [9.998, 7.892, 7.185], [2.809, 7.507, 10.568], [4.833, 1.647, 5.459], [5.103, 5.666, 8.385], [6.576, 8.824, 7.523], [10.55, 3.175, 2.621], [10.982, 6.123, 1.751], [3.993, 6.975, 2.529], [4.287, 1.685, 9.339], [9.283, 4.758, 5.916], [4.249, 5.282, 5.364], [6.089, 8.953, 0.48], [7.082, 7.207, 4.737], [9.29, 7.671, 10.558]], "O": [[1.478, 1.377, 7.677], [5.493, 8.137, 2.086], [4.746, 3.585, 4.816], [3.232, 7.07, 5.975], [0.738, 3.697, 7.54], [0.441, 2.203, 3.913], [1.96, 8.725, 9.552], [3.228, 0.206, 9.368], [4.17, 1.992, 7.367], [9.683, 4.927, 2.433], [5.411, 6.398, 3.973], [10.13, 0.307, 5.176], [2.668, 8.035, 1.451], [10.698, 9.662, 7.909], [9.413, 5.871, 7.41], [3.799, 4.524, 7.32], [6.535, 1.705, 6.064], [3.842, 5.776, 1.112], [8.007, 5.528, 4.78], [6.042, 7.342, 8.576], [4.405, 10.978, 5.188], [9.773, 5.695, 10.901], [8.965, 2.978, 6.106], [4.893, 9.558, 7.582], [4.945, 1.384, 0.144], [0.547, 10.143, 3.604], [0.232, 0.443, 9.796], [5.749, 5.77, 6.458], [7.967, 7.736, 6.405], [3.043, 5.886, 3.735], [10.548, 7.436, 9.213], [10.106, 7.734, 1.259], [8.081, 8.25, 3.634], [0.968, 10.152, 1.068], [9.558, 1.11, 7.825], [2.514, 0.54, 3.236], [7.37, 2.014, 1.144], [6.796, 10.122, 9.974], [5.682, 1.479, 3.356], [1.368, 6.182, 0.199], [3.159, 2.874, 1.575], [6.586, 10.673, 1.35], [2.19, 9.831, 6.672], [10.564, 2.062, 1.205], [9.173, 10.917, 2.197], [3.744, 10.473, 1.458], [7.413, 7.716, 0.087], [10.113, 8.604, 5.452], [8.781, 0.847, 10.379], [2.252, 4.589, 5.566], [0.554, 7.058, 6.785], [0.935, 4.293, 1.882], [0.598, 6.876, 3.276], [3.176, 8.696, 3.793], [4.521, 8.429, 10.667], [7.829, 10.961, 4.399], [7.726, 10.482, 7.294], [9.627, 3.684, 9.046], [10.834, 4.982, 4.988], [2.701, 2.104, 5.368], [6.24, 1.563, 9.122], [5.847, 8.475, 5.642], [8.445, 8.471, 8.685], [0.807, 3.622, 10.282], [6.018, 4.529, 9.275], [3.336, 3.18, 9.854], [8.762, 2.353, 3.353], [3.467, 6.121, 9.489], [9.625, 9.571, 10.703]], "Te": [[10.849, 5.09, 9.368], [1.082, 0.596, 4.774]]}}, "structure_relaxed_by_dft": {"cubic_cell_side_angstrom": 11.052, "positions_angstrom": {"Hf": [[1.573, 10.421, 8.414], [4.127, 1.275, 2.017], [10.935, 2.194, 8.746], [10.426, 0.096, 0.587], [8.415, 1.007, 6.11], [9.05, 10.454, 8.871], [2.459, 4.241, 0.351], [3.801, 9.045, 5.824], [9.472, 9.762, 3.935], [1.368, 6.33, 5.099]], "Nb": [[7.55, 1.055, 2.759], [6.883, 0.888, 10.718], [2.415, 3.133, 6.907], [2.262, 9.772, 2.356], [9.98, 7.884, 7.162], [2.802, 7.483, 10.533], [4.818, 1.65, 5.438], [5.112, 5.639, 8.362], [6.571, 8.79, 7.509], [10.534, 3.172, 2.621], [10.956, 6.115, 1.734], [3.99, 6.97, 2.533], [4.278, 1.671, 9.303], [9.293, 4.731, 5.932], [4.23, 5.266, 5.343], [6.066, 8.95, 0.477], [7.053, 7.17, 4.731], [9.255, 7.659, 10.538]], "O": [[1.476, 1.385, 7.675], [5.481, 8.142, 2.096], [4.746, 3.578, 4.786], [3.23, 7.057, 5.977], [0.688, 3.696, 7.489], [0.424, 2.189, 3.93], [1.956, 8.695, 9.501], [3.226, 0.181, 9.357], [4.167, 1.983, 7.35], [9.662, 4.909, 2.438], [5.402, 6.356, 3.945], [10.11, 0.276, 5.169], [2.653, 8.012, 1.436], [10.666, 9.648, 7.888], [9.393, 5.869, 7.415], [3.81, 4.503, 7.3], [6.516, 1.693, 6.055], [3.827, 5.76, 1.117], [8.004, 5.51, 4.818], [6.031, 7.318, 8.582], [4.37, 10.952, 5.16], [9.747, 5.685, 10.87], [8.954, 2.955, 6.087], [4.88, 9.53, 7.566], [4.937, 1.392, 0.138], [0.551, 10.112, 3.58], [0.219, 0.431, 9.765], [5.743, 5.783, 6.433], [7.946, 7.71, 6.399], [3.024, 5.872, 3.732], [10.534, 7.439, 9.215], [10.068, 7.731, 1.27], [8.072, 8.207, 3.632], [0.975, 10.099, 1.029], [9.526, 1.113, 7.812], [2.494, 0.55, 3.21], [7.356, 2.041, 1.153], [6.797, 10.111, 9.959], [5.653, 1.478, 3.343], [1.354, 6.175, 0.201], [3.146, 2.867, 1.543], [6.571, 10.677, 1.359], [2.176, 9.803, 6.653], [10.557, 2.054, 1.204], [9.154, 10.878, 2.186], [3.75, 10.433, 1.446], [7.37, 7.699, 0.103], [10.102, 8.56, 5.422], [8.778, 0.869, 10.368], [2.243, 4.588, 5.563], [0.562, 7.027, 6.791], [0.938, 4.283, 1.877], [0.609, 6.883, 3.252], [3.166, 8.652, 3.775], [4.499, 8.416, 10.636], [7.803, 10.916, 4.383], [7.707, 10.453, 7.273], [9.587, 3.703, 9.011], [10.819, 4.974, 4.962], [2.701, 2.114, 5.37], [6.235, 1.554, 9.09], [5.834, 8.458, 5.618], [8.426, 8.448, 8.668], [0.788, 3.623, 10.248], [6.025, 4.481, 9.235], [3.303, 3.165, 9.798], [8.744, 2.338, 3.36], [3.471, 6.079, 9.482], [9.588, 9.555, 10.684]], "Te": [[10.82, 5.095, 9.323], [1.076, 0.582, 4.764]]}}, "run_times": ["melt and quench on the learned potential PET-MAD-S 1.6 (with VASP's single points, to correct its pressure), 6 runs (99 atoms): 5,097 to 6,618 s each on 4 vCPUs (AMD EPYC).", "r²SCAN+rVV10 relaxation in VASP, 6 runs (99 atoms): 490 to 840 s each on 16 vCPUs (AMD EPYC, Intel Xeon).", "r²SCAN response to a field in VASP, 4 runs (99 atoms): 1,260 to 3,443 s each on 16 vCPUs (AMD EPYC, Intel Xeon).", "r²SCAN+rVV10 force constants in VASP, 4 runs (99 atoms): 436 to 798 s each on 16 vCPUs (AMD EPYC, Intel Xeon).", "r²SCAN+rVV10 elastic constants in VASP, 6 runs (99 atoms): 1,507 to 2,490 s each on 16 vCPUs (AMD EPYC, Intel Xeon).", "HSE06 levels in VASP, 4 runs (99 atoms): 263 to 545 s each on 16 vCPUs (AMD EPYC, Intel Xeon).", "r²SCAN optical spectrum in VASP, 4 runs (99 atoms): 596 to 700 s each on 16 vCPUs (AMD EPYC, Intel Xeon).", "r²SCAN response to a field in VASP (again, by damped steps, as the Born charges had missed their sum rule) (99 atoms): 6,582 s on 16 vCPUs (AMD EPYC)."]}